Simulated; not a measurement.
{"material": "amorphous Ge₇₅Nb₁₈Bi₇ oxide", "family": "optical oxide films and glasses", "design": {"base": "Ge", "second": "Bi", "second_percent": 7, "third": "Nb", "third_percent": 18, "fourth": null, "fourth_percent": 0}, "nominal_atomic_percent": {"Bi": 2.29, "Ge": 24.55, "Nb": 5.89, "O": 67.27}, "method": "One cell of this glass, which learned potentials quenched from the melt and DFT then relaxed. One cell's values scatter about the glass's. Springs kept the hot anions from pairing. So fast a quench leaves more disorder than a real glass has, and the composition may really crystallise or unmix. VASP then calculated the cells in r²SCAN+rVV10 at one k-point, without spin. A cell counts as relaxed if no force is over 0.15 eV/Å. A learned potential proposes how the ions follow a strain or a field, and directions in which it slides are pinned. That can leave one cell's modulus a fifth too high. The moduli are Voigt's averages, an upper bound. Neighbours are counted within 1.32 times the cation's usual distance to its three nearest anions, and their means are over the cations. The mean bond length averages each kind of bond's median. The formation energy is from the elements' crystals and molecules, whose runs had their own cutoff and k-meshes, with no correction. The electrons' responses are plain r²SCAN's. The spectrum is of independent electrons on a finer mesh, with the empty bands raised by HSE06's shift. Tauc's line is fitted where α is 30,000 to 200,000 per cm, and no gap is given where it ends well below the cells' lowest transitions. The index is at 633 nm, from ε∞ in a finite field, with that spectrum's dispersion.", "check_against_measurements": {"summary": "Against measurements on dense films and bulk glasses of oxides and oxynitrides, this method's mean error, and its root-mean-square error in a change, were: density 1% low and 5% (45 cases); Young's modulus 18% low and 21% (29 cases); index 1% high and 3% (34 cases); dielectric constant κ 3% low and 37% (76 cases); Tauc gap 13% low and 23% (31 cases, and 1 with no value). Over amorphous materials of all sorts, they were 1% high and 2% for 50 bond lengths, and 1% high and 13% for 53 coordination numbers. No formation energy or thermal conductivity was compared.", "properties": {"density": {"bar": "met", "least_change_taken_as_resolved": "12%"}, "Young's modulus": {"bar": "missed, with an error in a change of 21% (23% among films), against a bar of 11% and 64% for predicting no change", "least_change_taken_as_resolved": "26%"}, "refractive index": {"bar": "missed, with an error in a change of 4.1% among films, against a bar of 3.5% and 19% for predicting no change", "least_change_taken_as_resolved": "7%"}, "dielectric constant κ": {"bar": "missed, with an error in a change of 37% (45% among films), against a bar of 15% and 90% for predicting no change", "least_change_taken_as_resolved": "57%"}, "Tauc gap": {"bar": "missed, with an error in a change of 23%, against a bar of 9% and 39% for predicting no change", "least_change_taken_as_resolved": "26%"}, "mean bond length": {"bar": "missed, with an error in a change of 2.7% among films, against a bar of 2% and 22% for predicting no change", "least_change_taken_as_resolved": "4%"}, "mean coordination number": {"bar": "missed, with an error in a change of 13% (15% among films), against a bar of 10% and 69% for predicting no change", "least_change_taken_as_resolved": "17%"}}}, "atoms_in_the_cell": {"Bi": 2, "Ge": 24, "Nb": 6, "O": 66}, "density_g_per_cm3": 3.759, "youngs_modulus_gpa": 38.953, "mean_coordination": 4.281, "mean_bond_length_angstrom": 1.81, "formation_energy_ev_per_atom": -1.939, "bulk_modulus_gpa": 25.128, "shear_modulus_gpa": 15.686, "failures": [], "structure_from_the_learned_potential": {"cubic_cell_side_angstrom": 11.937, "positions_angstrom": {"Bi": [[6.052, 0.038, 5.156], [7.31, 4.841, 7.709]], "Ge": [[0.763, 9.824, 10.795], [0.838, 9.696, 3.536], [3.537, 9.567, 6.033], [8.427, 8.289, 5.076], [1.507, 2.036, 0.652], [4.161, 4.739, 7.345], [0.288, 7.771, 1.245], [1.977, 6.824, 6.376], [10.958, 0.474, 10.998], [6.042, 7.976, 7.261], [10.532, 8.588, 9.091], [0.569, 4.953, 0.032], [9.227, 3.076, 3.474], [9.239, 7.805, 0.184], [10.589, 3.463, 5.803], [1.885, 5.475, 9.166], [3.229, 11.55, 11.64], [10.545, 10.572, 5.486], [1.173, 11.717, 6.577], [9.72, 1.42, 8.259], [10.785, 6.55, 6.337], [9.378, 4.614, 0.622], [7.614, 3.02, 10.4], [6.397, 0.107, 11.154]], "Nb": [[11.87, 0.854, 3.432], [8.862, 0.634, 1.503], [4.014, 10.625, 2.859], [1.295, 2.883, 7.306], [7.42, 9.83, 2.257], [7.824, 10.573, 8.214]], "O": [[1.273, 1.717, 2.346], [10.44, 7.513, 7.738], [10.566, 1.256, 1.975], [9.043, 9.736, 5.932], [8.868, 3.576, 5.132], [2.659, 10.852, 6.829], [2.128, 10.858, 10.475], [9.14, 10.867, 2.037], [1.263, 5.939, 10.7], [10.878, 4.39, 11.667], [5.736, 6.304, 7.723], [9.589, 6.999, 5.136], [4.719, 10.236, 4.892], [7.201, 8.708, 8.329], [0.5, 3.621, 5.816], [0.247, 11.094, 2.648], [8.332, 3.33, 0.042], [3.061, 10.692, 1.217], [10.353, 0.031, 4.503], [5.517, 9.601, 2.205], [1.171, 8.547, 11.895], [11.574, 10.926, 6.885], [8.648, 6.17, 0.405], [9.94, 7.76, 10.515], [9.327, 0.756, 11.57], [2.955, 1.304, 0.009], [3.047, 3.284, 7.037], [7.931, 8.869, 0.608], [3.579, 5.088, 8.991], [2.432, 10.259, 3.982], [10.917, 0.697, 9.284], [0.959, 4.004, 8.773], [9.495, 4.385, 2.354], [10.876, 2.65, 4.1], [6.871, 7.82, 5.704], [4.479, 8.733, 7.264], [11.527, 9.331, 4.699], [6.532, 10.844, 6.876], [1.746, 3.74, 0.4], [0.252, 9.111, 9.294], [10.538, 8.19, 1.308], [8.697, 0.278, 7.472], [1.127, 8.239, 2.681], [9.546, 9.971, 8.795], [0.18, 1.632, 11.544], [8.11, 8.484, 3.366], [4.81, 11.366, 10.97], [7.23, 11.245, 9.833], [7.04, 11.766, 0.823], [8.728, 2.637, 9.059], [1.372, 1.061, 7.742], [0.464, 6.05, 1.366], [11.382, 10.78, 11.458], [10.35, 4.929, 6.802], [6.412, 1.801, 10.733], [5.61, 3.814, 7.062], [1.032, 0.617, 5.017], [7.209, 11.015, 3.764], [3.372, 5.784, 6.142], [2.365, 8.333, 5.609], [6.905, 4.444, 9.726], [10.766, 2.24, 7.098], [4.591, 0.317, 3.129], [8.123, 1.891, 2.824], [1.537, 6.799, 8.081], [0.432, 6.511, 5.601]]}}, "structure_relaxed_by_dft": {"cubic_cell_side_angstrom": 11.858, "positions_angstrom": {"Bi": [[6.037, 0.071, 5.081], [7.352, 4.784, 7.643]], "Ge": [[0.768, 9.748, 10.726], [0.825, 9.619, 3.572], [3.459, 9.499, 5.906], [8.341, 8.197, 4.994], [1.53, 2.047, 0.661], [4.225, 4.781, 7.336], [0.302, 7.731, 1.249], [1.952, 6.706, 6.232], [10.883, 0.447, 10.952], [5.957, 7.907, 7.158], [10.493, 8.529, 8.995], [0.539, 4.934, 0.009], [9.14, 3.077, 3.524], [9.201, 7.767, 0.142], [10.586, 3.448, 5.812], [1.855, 5.464, 9.101], [3.198, 11.487, 11.568], [10.419, 10.523, 5.484], [1.14, 11.635, 6.597], [9.664, 1.363, 8.197], [10.732, 6.512, 6.24], [9.297, 4.581, 0.66], [7.564, 2.998, 10.346], [6.351, 0.1, 11.069]], "Nb": [[11.793, 0.871, 3.44], [8.786, 0.655, 1.522], [3.992, 10.568, 2.825], [1.337, 2.848, 7.342], [7.377, 9.773, 2.182], [7.756, 10.473, 8.127]], "O": [[1.279, 1.738, 2.36], [10.357, 7.554, 7.575], [10.488, 1.285, 1.979], [8.917, 9.653, 5.882], [8.817, 3.548, 5.2], [2.618, 10.744, 6.797], [2.096, 10.829, 10.388], [9.116, 10.804, 2.004], [1.189, 5.973, 10.612], [10.779, 4.309, 11.6], [5.694, 6.219, 7.638], [9.488, 6.892, 5.055], [4.71, 10.168, 4.818], [7.139, 8.61, 8.231], [0.569, 3.609, 5.837], [0.244, 11.026, 2.674], [8.255, 3.279, 0.092], [2.952, 10.652, 1.236], [10.248, 0.066, 4.495], [5.469, 9.553, 2.144], [1.225, 8.492, 11.834], [11.444, 10.867, 6.891], [8.587, 6.145, 0.41], [9.921, 7.64, 10.401], [9.255, 0.78, 11.504], [2.997, 1.33, 0.033], [3.068, 3.308, 7.103], [7.889, 8.848, 0.525], [3.572, 5.181, 8.959], [2.422, 10.214, 4.016], [10.852, 0.645, 9.234], [0.958, 3.945, 8.814], [9.4, 4.388, 2.398], [10.823, 2.674, 4.098], [6.77, 7.739, 5.594], [4.389, 8.641, 7.149], [11.412, 9.264, 4.717], [6.451, 10.772, 6.821], [1.749, 3.748, 0.369], [0.297, 9.034, 9.208], [10.481, 8.201, 1.27], [8.656, 0.241, 7.348], [1.143, 8.178, 2.695], [9.471, 9.896, 8.756], [0.218, 1.58, 11.478], [8.053, 8.407, 3.277], [4.783, 11.223, 10.931], [7.2, 11.176, 9.754], [6.985, 11.69, 0.828], [8.648, 2.594, 8.971], [1.409, 1.021, 7.786], [0.397, 6.001, 1.369], [11.275, 10.658, 11.398], [10.329, 4.913, 6.818], [6.331, 1.797, 10.659], [5.628, 3.75, 7.042], [1.01, 0.635, 5.039], [7.215, 10.953, 3.696], [3.398, 5.73, 6.057], [2.304, 8.24, 5.486], [6.915, 4.462, 9.683], [10.744, 2.202, 7.083], [4.609, 0.334, 3.073], [8.045, 1.873, 2.894], [1.41, 6.676, 7.916], [0.412, 6.43, 5.411]]}}, "run_times": ["melt and quench on the learned potential PET-MAD-S 1.6 (with VASP's single points, to correct its pressure), 6 runs (97 to 101 atoms): 6,207 to 7,832 s each on 4 vCPUs (AMD EPYC).", "r²SCAN+rVV10 relaxation in VASP, 6 runs (97 to 101 atoms): 1,053 to 3,603 s each on 16 vCPUs (AMD EPYC, Intel Xeon).", "r²SCAN response to a field in VASP, 4 runs (97 to 101 atoms): 2,639 to 4,240 s each on 16 vCPUs (AMD EPYC, Intel Xeon).", "r²SCAN+rVV10 force constants in VASP, 4 runs (97 to 101 atoms): 1,643 to 2,216 s each on 16 vCPUs (AMD EPYC, Intel Xeon).", "r²SCAN+rVV10 elastic constants in VASP, 6 runs (97 to 101 atoms): 2,026 to 3,135 s each on 16 vCPUs (AMD EPYC, Intel Xeon).", "HSE06 levels in VASP, 4 runs (97 to 101 atoms): 282 to 354 s each on 16 vCPUs (AMD EPYC, Intel Xeon).", "r²SCAN optical spectrum in VASP, 4 runs (97 to 101 atoms): 809 to 1,675 s each on 16 vCPUs (AMD EPYC, Intel Xeon).", "r²SCAN response to a field in VASP (again, by damped steps, as the Born charges had missed their sum rule) (98 atoms): 5,248 s on 16 vCPUs (AMD EPYC)."]}